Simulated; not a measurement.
{"formula": "CaAg2Al5", "space_group": "Immm", "property": "optical response and colour of a metal", "method": {"name": "r²SCAN", "program": "dft", "known_error": "In our tests on 21 metals, its reflectance near 633 nm missed the measured one by 4 percentage points in the median, but by 19 to 28 in copper, TiN and AuAl₂, and in an earlier test by 38 in VN."}, "notes": ["The spectrum is that of independent particles, without local fields or spin–orbit coupling. The free electrons' damping isn't calculated, but taken as 0.1 eV. The transitions between bands are smeared by 0.1 eV, and their lifetimes, which would smooth peaks and dips, are left out.", "A reflectance is a flat surface's at normal incidence, and the colour is that of its mirror reflection in daylight. They and ε are means over polarisations. The film is free-standing and has that mean ε, and the sunlight is AM1.5G. The sphere is far smaller than the wavelength, and a value for a range is a mean over photon energy.", "r²SCAN puts the filled d bands of Ag too high, so any transitions from them begin too low, in a true metal by some tenths of an eV.", "The lowest plasmon is taken as the first energy at which ε₁ rises through zero with an ε₂ under 2, or under 5 if that zero is sharp. The strongest peak of energy loss can lie far higher. Over 8 eV ε₁ often grazes zero, so the plasmon can be many eV wide, and another zero could have counted. Its energy hasn't been tested against measurement."], "values": {"unscreened_plasma_energy_of_free_electrons_eV": 5.51, "least_unscreened_plasma_energy_over_polarisations_eV": 4.82, "polarisation_of_plasmon_and_onset": "along a", "lowest_plasmon_eV": 13.68, "interband_onset_eV": null, "reflectance_percent": {"450 nm": 68, "550 nm": 64, "633 nm": 61, "650 nm": 61}, "permittivity_at_633_nm": {"ε1": -0.26, "ε2": 33}, "interband_ε2": {"0.5 eV": 29, "0.75 eV": 23, "1 eV": 20, "1.25 eV": 23, "1.5 eV": 31, "2 eV": 31, "3 eV": 18, "5 eV": 3.3}, "plasmonic_quality_−ε1/ε2_at_633_nm": 0.01, "colour_CIELAB": {"L*": 84, "a*": -2, "b*": -4, "C*": 4}, "sunlight_absorbed_by_an_opaque_piece_percent": 36, "daylight_through_a_10_nm_film_percent": 12, "width_of_hyperbolic_range_eV": 0.0, "absorption_of_a_small_sphere_in_water_um2_per_um3": {"400 to 700 nm": 9.2, "700 to 1350 nm": 4.4}, "mean_interband_ε2_from_800_to_2500_nm": 24}, "structure": {"cell": {"a": 4.075, "b": 7.523, "c": 9.971}, "sites": [["Ca", "2a", 0, 0, 0], ["Ag", "4j", 0.5, 0, 0.2434], ["Al", "2d", 0.5, 0, 0.5], ["Al", "8l", 0, 0.185, 0.3576]], "relaxed_in": "r²SCAN", "starting_structure": "a calculated one from the Open Quantum Materials Database"}, "ground_state": {"method": "r²SCAN", "program": "dft", "energy_above_hull_meV_per_atom": 34, "magnetic_order": "none"}, "notes_on_the_results": {"notes": ["The free electrons' plasma energy is 5.51 eV (6.5 along a, 4.8 along b and 5.0 along c). The plasmon is given for light polarised along a, where the crystal conducts best. That polarisation's ε₁ first rises through zero at 1.65 eV, but with an ε₂ of 24 that is too damped to count as a plasmon. The lowest zero that is sharp, or has little loss, is the plasmon at 13.68 eV.", "Up to 8 eV, the mean ε₂ of the transitions between bands has a local peak of 35 at 1.8 eV. For light polarised along a, the ε₂ of the transitions between bands is already over 1 at 0.3 eV, the lowest energy that is looked at, so no onset is given. A clear window, in which it stays under 1 just above the plasmon, is looked for only where the plasmon lies under 5 eV.", "At 633 nm, by axis, ε is 1.4 + 27i along a, 3.5 + 36i along b and −5.7 + 36i along c. Depending on the polarisation, it reflects 57% along a, 61% along b and 65% along c, a contrast of 8 points.", "The absorption of a small sphere of it in water has no strong, clear peak between 0.5 and 5 eV, but rises to 104 μm² per μm³ by 5 eV. The sphere's plasmon needs ε₁ near −3.5 and a small ε₂.", "From 0.88 eV to 1.64 eV, ε₁ is negative for one polarisation and positive for another, and that is the widest of several such stretches. But to count as hyperbolic it has to be larger in size than ε₂ in both, and no such range is 0.05 eV wide. Within that stretch it comes nearest at 1.13 eV, where ε is −12 + 18i along a, 11 + 18i along b and 6.9 + 31i along c."]}, "run_times": {"this_property": ["r²SCAN single point with independent-particle optics (8 atoms, 432 k-points, 216-point k-mesh for the optics, 83 bands, k·p interpolation between the k-points): 54 s on 4 vCPUs (AMD EPYC)."]}}